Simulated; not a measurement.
{"formula": "Cs2Au2Hg", "space_group": "C2/c", "property": "orbital make-up of the electronic states", "method": {"name": "r²SCAN, with Löwdin's projections of the states", "program": "our DFT code", "known_error": "In our tests on 61 crystals, our DFT code and VASP agreed within 0.05 eV on a centre and 1 point on a share nine times in ten, but another choice of orbitals often changes a share by 10 to 60% of itself, and typically moves a centre by 0.1 eV, or by 0.3 for an early metal's d and 0.7 for a metal's p."}, "notes": ["Our DFT code projects the states on free atoms' orbitals, made orthogonal by Löwdin's method, and our own script averages over energy, so counts and shares are approximate.", "A shell's centre is the mean energy of the middle 80% of its filled states, over all its element's atoms, and its marks are the means around their 10% and 90% points. Its count includes its share of the bonds, so a formally empty shell has one too.", "Energies are from the valence-band top, and states are counted down to −12 eV, or −17 for Cs 5p and Hg 5d. A shell may have gaps between its marks, so its centre is a mean and needn't be a level. Weight in a distant band can pull a mark far out, and the centre too.", "The shares of the highest filled and the lowest empty state are means over any states that are degenerate with them. Those within 0.3 eV can differ, since a flatter band nearby can outweigh that state.", "The empty d shell of Cs isn't projected on, so the other atoms' shares take in part of that weight.", "These states are calculated without spin–orbit coupling, which would split Au 5d, Cs 5p and Hg 5d.", "The remaining notes are on the crystal's structure and ground state.", "In an intermetallic compound, boride, carbide or silicide of a transition metal, the gap in r²SCAN can be too wide as well as too narrow."], "caution": "Some of these results are doubtful; see the notes after them.", "values": {"filled_shells": {"Cs 5p": {"electrons_per_atom": 6.0, "centre_eV": -10.0, "lower_mark_eV": -10.3, "upper_mark_eV": -9.7}, "Au 5d": {"electrons_per_atom": 9.9, "centre_eV": -3.67, "lower_mark_eV": -4.4, "upper_mark_eV": -3.1}, "Hg 5d": {"electrons_per_atom": 10.0, "centre_eV": -7.16, "lower_mark_eV": -7.3, "upper_mark_eV": -7.1}}, "shares_within_0.3_eV_of_the_valence_band_top_percent": {"Au 5d": 5, "the rest": 95}, "shares_within_0.3_eV_of_the_conduction_band_bottom_percent": {"Au 5d": 1, "the rest": 98}, "shares_of_the_highest_filled_state_percent": {"Au 5d": 3, "the rest": 97}, "shares_of_the_lowest_empty_state_percent": {"Au 5d": 2, "the rest": 98}}, "structure": {"cell": {"a": 12.162, "b": 6.654, "c": 9.507, "beta": 108.49}, "sites": [["Cs", "8f", 0.1467, 0.1443, 0.14], ["Au", "8f", 0.1447, 0.3613, 0.478], ["Hg", "4e", 0, 0.6396, 0.25]], "relaxed_in": "r²SCAN", "starting_structure": "a calculated one from the Alexandria database"}, "ground_state": {"method": "r²SCAN", "program": "our DFT code", "energy_above_hull_meV_per_atom": 23, "magnetic_order": "none"}, "notes_on_the_results": {"notes": ["The highest energy at which Cs 5p holds most of the states is −9.67 eV, and the next band begins 2.35 eV above that.", "The rest of the states lies in shells that aren't named, such as most elements' outer s, or in no orbital, as between the atoms. At the valence-band top and conduction-band bottom it is so large that the named shells are a poor description. Most metals' empty p shells aren't projected on, so their neighbours' counts and shares take in part of that weight."]}, "run_times": {"this_property": ["Our DFT code, r²SCAN single point with density of states (10 atoms, 100 k-points, 600-point k-mesh for the density of states): 66 s on 16 vCPUs (Intel Xeon)."]}}